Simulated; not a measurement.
{"series": "Core levels of the products of the adsorption of the metal carbonyls on Ir(111), with a quarter layer of O in fcc hollows (2×2)", "what_changes": "the metal", "about": "These values are gathered from the members' own records, and the series may have further members that aren't given here. A pair of members is compared in the methods that have both. The methods disagree on it if two put it in opposite orders, each by more than any stated margin, and it's otherwise too close to tell if one is within that margin. Signs are counted likewise. A percentage is null where the mean size is within the margin. Agreement between methods doesn't show that they're right.", "quantities": [{"quantity": "shift of the named atom's line from the free molecule's, in eV", "methods_and_checks": ["Plane-wave PAW DFT in VASP 6.6.1, as the difference of total energies with and without a core hole, corrected on a surface for the hole's periodic images. Each functional takes the same structure, which r²SCAN+rVV10 in our DFT code relaxed, mostly from a learned potential's proposal. Each element's binding energies are tied to one measured line, so the functionals' agreement on their size shows little, and it's their changes between members that test them. The runs have a frozen core, and on our test molecules r²SCAN's 2p shifts of Al, Si, P and S were on average 6 to 7% larger than all-electron PySCF's, by up to 0.6 eV, and some metals' were off by as large a share or more. A small shift whose initial- and final-state parts nearly cancel can be off by a larger one. A member with unlike atoms of an element gives the sort that its note names. Unless the quantity names an element, that atom can be of another element from one member to the next, as the one that binds comes first. Outside metals each face has its own zero, its vacuum level, so a change of binding energy between faces includes that of their potentials, and spectra wouldn't show it as it stands. Members can differ in their site and coverage, and their own records have the known errors."], "members": [{"member": "Cr(CO)6", "note": "2p3/2 of Cr in C4CrO4, bonded to 4 C, and to 3 Ir of the surface; counted from free Cr(CO)6's Cr bonded to 6 C; its sort is unchecked against measurements", "r²SCAN": -1.89, "RPBE": -2.01, "PBEsol": -1.89}, {"member": "Mo(CO)6", "note": "", "r²SCAN": -2.16, "RPBE": -2.2, "PBEsol": -2.04}], "agreement": {"margin": 0.1, "all methods": {"on_each_member's_sign": {"agree": 2, "disagree": 0}, "on_each_pair's_order": {"agree": 1, "disagree": 0}}, "RPBE against r²SCAN": {"on_each_member's_sign": {"agree": 2, "disagree": 0}, "on_each_pair's_order": {"agree": 1, "disagree": 0}, "mean_difference": -0.08, "mean_absolute_difference_as_percent_of_the_mean_size": 4.0, "mean_absolute_difference_in_changes_between_members_as_percent_of_their_mean_size": 29.6}, "PBEsol against r²SCAN": {"on_each_member's_sign": {"agree": 2, "disagree": 0}, "on_each_pair's_order": {"agree": 1, "disagree": 0}, "mean_difference": 0.06, "mean_absolute_difference_as_percent_of_the_mean_size": 3.0, "mean_absolute_difference_in_changes_between_members_as_percent_of_their_mean_size": 44.4}}}, {"quantity": "O 1s binding energy from the Fermi level, in eV", "methods_and_checks": ["Plane-wave PAW DFT in VASP 6.6.1, as the difference of total energies with and without a core hole, corrected on a surface for the hole's periodic images. Each functional takes the same structure, which r²SCAN+rVV10 in our DFT code relaxed, mostly from a learned potential's proposal. Each element's binding energies are tied to one measured line, so the functionals' agreement on their size shows little, and it's their changes between members that test them. The runs have a frozen core, and on our test molecules r²SCAN's 2p shifts of Al, Si, P and S were on average 6 to 7% larger than all-electron PySCF's, by up to 0.6 eV, and some metals' were off by as large a share or more. A small shift whose initial- and final-state parts nearly cancel can be off by a larger one. A member with unlike atoms of an element gives the sort that its note names. Unless the quantity names an element, that atom can be of another element from one member to the next, as the one that binds comes first. Outside metals each face has its own zero, its vacuum level, so a change of binding energy between faces includes that of their potentials, and spectra wouldn't show it as it stands. Members can differ in their site and coverage, and their own records have the known errors."], "members": [{"member": "Cr(CO)6", "note": "1s of O in C4CrO4, bonded to C, and to Ir of the surface; its sort is unchecked against measurements", "r²SCAN": 531.41, "RPBE": 531.39, "PBEsol": 531.52}, {"member": "Mo(CO)6", "note": "1s of O in CO, bonded to C; its sort is unchecked against measurements", "r²SCAN": 532.02, "RPBE": 531.97, "PBEsol": 532.06}, {"member": "W(CO)6", "note": "1s of O in C4O4W, bonded to C; the mean of 1 at 530.70 and 3 at 531.74 in r²SCAN; its sort is unchecked against measurements", "r²SCAN": 531.48, "RPBE": 531.46, "PBEsol": 531.56}], "agreement": {"margin": 0.1, "all methods": {"on_each_member's_sign": {"agree": 3, "disagree": 0}, "on_each_pair's_order": {"agree": 2, "disagree": 0, "too_close_to_tell": 1}}, "RPBE against r²SCAN": {"on_each_member's_sign": {"agree": 3, "disagree": 0}, "on_each_pair's_order": {"agree": 2, "disagree": 0, "too_close_to_tell": 1}, "mean_difference": -0.03, "mean_absolute_difference_as_percent_of_the_mean_size": 0.0, "mean_absolute_difference_in_changes_between_members_as_percent_of_their_mean_size": 4.9}, "PBEsol against r²SCAN": {"on_each_member's_sign": {"agree": 3, "disagree": 0}, "on_each_pair's_order": {"agree": 2, "disagree": 0, "too_close_to_tell": 1}, "mean_difference": 0.0767, "mean_absolute_difference_as_percent_of_the_mean_size": 0.0, "mean_absolute_difference_in_changes_between_members_as_percent_of_their_mean_size": 11.5}}}, {"quantity": "C 1s binding energy from the Fermi level, in eV", "methods_and_checks": ["Plane-wave PAW DFT in VASP 6.6.1, as the difference of total energies with and without a core hole, corrected on a surface for the hole's periodic images. Each functional takes the same structure, which r²SCAN+rVV10 in our DFT code relaxed, mostly from a learned potential's proposal. Each element's binding energies are tied to one measured line, so the functionals' agreement on their size shows little, and it's their changes between members that test them. The runs have a frozen core, and on our test molecules r²SCAN's 2p shifts of Al, Si, P and S were on average 6 to 7% larger than all-electron PySCF's, by up to 0.6 eV, and some metals' were off by as large a share or more. A small shift whose initial- and final-state parts nearly cancel can be off by a larger one. A member with unlike atoms of an element gives the sort that its note names. Unless the quantity names an element, that atom can be of another element from one member to the next, as the one that binds comes first. Outside metals each face has its own zero, its vacuum level, so a change of binding energy between faces includes that of their potentials, and spectra wouldn't show it as it stands. Members can differ in their site and coverage, and their own records have the known errors."], "members": [{"member": "Cr(CO)6", "note": "1s of C in C4CrO4, bonded to O and Cr, and to 2 Ir of the surface; its sort is unchecked against measurements", "r²SCAN": 285.66, "RPBE": 285.59, "PBEsol": 285.79}, {"member": "Mo(CO)6", "note": "1s of C in CO, bonded to O, and to Ir of the surface; its sort is unchecked against measurements", "r²SCAN": 286.11, "RPBE": 285.92, "PBEsol": 286.13}, {"member": "W(CO)6", "note": "1s of C in CO, bonded to O, and to Ir of the surface; its sort is unchecked against measurements", "r²SCAN": 286.11, "RPBE": 285.92, "PBEsol": 286.12}], "agreement": {"margin": 0.1, "all methods": {"on_each_member's_sign": {"agree": 3, "disagree": 0}, "on_each_pair's_order": {"agree": 2, "disagree": 0, "too_close_to_tell": 1}}, "RPBE against r²SCAN": {"on_each_member's_sign": {"agree": 3, "disagree": 0}, "on_each_pair's_order": {"agree": 2, "disagree": 0, "too_close_to_tell": 1}, "mean_difference": -0.15, "mean_absolute_difference_as_percent_of_the_mean_size": 0.1, "mean_absolute_difference_in_changes_between_members_as_percent_of_their_mean_size": 26.7}, "PBEsol against r²SCAN": {"on_each_member's_sign": {"agree": 3, "disagree": 0}, "on_each_pair's_order": {"agree": 2, "disagree": 0, "too_close_to_tell": 1}, "mean_difference": 0.0533, "mean_absolute_difference_as_percent_of_the_mean_size": 0.0, "mean_absolute_difference_in_changes_between_members_as_percent_of_their_mean_size": 26.7}}}, {"quantity": "shift from the substrate's own line, of a surface atom that the species has changed, in eV", "methods_and_checks": ["Plane-wave PAW DFT in VASP 6.6.1, as the difference of total energies with and without a core hole, corrected on a surface for the hole's periodic images. Each functional takes the same structure, which r²SCAN+rVV10 in our DFT code relaxed, mostly from a learned potential's proposal. Each element's binding energies are tied to one measured line, so the functionals' agreement on their size shows little, and it's their changes between members that test them. The runs have a frozen core, and on our test molecules r²SCAN's 2p shifts of Al, Si, P and S were on average 6 to 7% larger than all-electron PySCF's, by up to 0.6 eV, and some metals' were off by as large a share or more. A small shift whose initial- and final-state parts nearly cancel can be off by a larger one. A member with unlike atoms of an element gives the sort that its note names. Unless the quantity names an element, that atom can be of another element from one member to the next, as the one that binds comes first. Outside metals each face has its own zero, its vacuum level, so a change of binding energy between faces includes that of their potentials, and spectra wouldn't show it as it stands. Members can differ in their site and coverage, and their own records have the known errors."], "members": [{"member": "Cr(CO)6", "note": "4f7/2 of surface Ir bonded to 9 Ir, and to C and Cr of the species; its sort is unchecked against measurements", "r²SCAN": -0.06, "RPBE": -0.07, "PBEsol": -0.07}, {"member": "Mo(CO)6", "note": "4f7/2 of surface Ir bonded to 9 Ir, and to C of the species; its sort is unchecked against measurements", "r²SCAN": 0.22, "RPBE": 0.18, "PBEsol": 0.16}, {"member": "W(CO)6", "note": "4f7/2 of surface Ir bonded to 9 Ir, and to C of the species; the mean of 1 at -0.28 and 2 at 0.21 in r²SCAN; its sort is unchecked against measurements", "r²SCAN": 0.05, "RPBE": 0.03, "PBEsol": 0.01}], "agreement": {"margin": 0.1, "all methods": {"on_each_member's_sign": {"agree": 1, "disagree": 0, "too_close_to_tell": 2}, "on_each_pair's_order": {"agree": 2, "disagree": 0, "too_close_to_tell": 1}}, "RPBE against r²SCAN": {"on_each_member's_sign": {"agree": 1, "disagree": 0, "too_close_to_tell": 2}, "on_each_pair's_order": {"agree": 2, "disagree": 0, "too_close_to_tell": 1}, "mean_difference": -0.0233, "mean_absolute_difference_as_percent_of_the_mean_size": 21.2, "mean_absolute_difference_in_changes_between_members_as_percent_of_their_mean_size": 10.7}, "PBEsol against r²SCAN": {"on_each_member's_sign": {"agree": 1, "disagree": 0, "too_close_to_tell": 2}, "on_each_pair's_order": {"agree": 2, "disagree": 0, "too_close_to_tell": 1}, "mean_difference": -0.0367, "mean_absolute_difference_as_percent_of_the_mean_size": 33.3, "mean_absolute_difference_in_changes_between_members_as_percent_of_their_mean_size": 17.9}}}]}